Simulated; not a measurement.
{"formula": "KNaCoBr4", "space_group": "P2_1/m", "property": "refractive index and optical absorption", "method": {"name": "r²SCAN+U+rVV10 by independent particles, moved to HSE06's gap, without excitons, local fields, phonons or spin–orbit coupling", "program": "dft", "known_error": "We have no test on magnets, and in our tests on 54 other crystals with direct gaps over 1.2 eV, it missed the refractive index measured below the gap by 3% on average."}, "notes": ["In a magnet one shift for all transitions is crude, and those within an ion's own shell, which colour many such crystals, are missing.", "The onsets share the error of HSE06's gap. In our tests on 44 magnetic insulators of 3d metals, HSE06 missed the measured gap, mostly an edge of absorption, by 0.7 eV on average, and was usually too wide.", "The remaining notes are on the crystal's structure and ground state.", "In our tests on five chlorides and bromides, the gap in r²SCAN with a U was up to 1.5 eV too narrow.", "r²SCAN+U+rVV10 can choose the wrong magnetic order, or give one to a crystal that really has none."], "structure": {"cell": {"a": 6.975, "b": 7.281, "c": 8.627, "beta": 107.21}, "sites": [["K", "2e", 0.2386, 0.25, 0.0564], ["Na", "2e", 0.228, 0.25, 0.5586], ["Co", "2e", 0.7716, 0.25, 0.6797], ["Br", "2e", 0.5527, 0.25, 0.4077], ["Br", "2e", 0.58, 0.25, 0.8704], ["Br", "4f", -0.0051, 0.4962, 0.2696]], "relaxed_in": "r²SCAN+U+rVV10 (U = 2.3 eV on Co)", "starting_structure": "a calculated one from the Alexandria database"}, "values": {"refractive_index_at_long_wavelengths": 1.73, "electronic_permittivity": 2.99, "refractive_index_at_589_nm": 1.76, "refractive_index_at_589_nm_by_polarisation": {"along b": 1.76, "at 9° from c": 1.76, "nearly perpendicular to the bc plane": 1.77}, "birefringence_at_long_wavelengths": 0.014, "birefringence_at_589_nm": 0.015, "abbe_number": 31, "onset_of_direct_absorption_at_1_per_μm_eV": 4.33, "onset_above_band_gap_eV": 0.08, "onset_of_direct_absorption_at_10_per_μm_eV": 4.54, "direct_absorption_at_589_nm_per_μm": 0, "efficiency_of_an_ideal_solar_cell_0.5_μm_thick_by_direct_absorption_percent": 0.0}, "ground_state": {"method": "r²SCAN+U+rVV10", "program": "dft", "energy_above_hull_meV_per_atom": 28, "magnetic_order": "antiferromagnetic"}, "notes_on_the_results": {"notes": ["Every transition is moved up by 0.98 eV, which makes the least direct gap 4.26 eV, as in HSE06. That is also its band gap, to within 0.02 eV.", "The transition across r²SCAN+U+rVV10's least direct gap is forbidden or nearly so: its Kane energy 2|p|²/m is under 0.01 eV. The first transition at that point whose mean Kane energy is 1 eV or more lies 2.45 eV higher.", "Some polarisation reaches 1 per μm at 4.30 eV, and at 4.38 eV all of them do, a spread of 0.08 eV. The first polarisation lies at 4° from b and the last at 7° from c, 79° apart.", "Up to 11 eV, the mean ε₂, smoothed by 0.1 eV, has peaks of 1.0 at 5.0 eV, 2.6 at 7.6 eV and 4.7 at 9.9 eV."]}, "run_times": {"this_property": ["HSE06 single point with band energies (28 atoms, 9 k-points, bands at 7 k-points, spin-polarised): 41 s on 32 vCPUs (Intel Xeon).", "r²SCAN+U+rVV10 single point with independent-particle optics (28 atoms, 48 k-points, 24-point k-mesh for the optics, 292 bands, k·p interpolation between the k-points, spin-polarised): 3.6 min on 16 vCPUs (Intel Xeon).", "r²SCAN+U+rVV10 single point with independent-particle optics (28 atoms, 48 k-points, 1 k-point for the optics, 81 empty bands, spin-polarised): 3.0 min on 16 vCPUs (Intel Xeon).", "Together these used 2.1 vCPU-hours."]}}